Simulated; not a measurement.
{"formula": "Sc3TaO7", "space_group": "C222_1", "property": "Seebeck coefficient against doping and temperature", "of": {"carriers": "electrons"}, "method": {"name": "Boltzmann equation at a constant relaxation time, on HSE06's bands with spin–orbit coupling, as our own script fitted them to its levels and r²SCAN's", "program": "The DFT code and BoltzTraP2 26.3.1", "known_error": "In our only tests with gaps over 1 eV in r²SCAN, on three oxides and TiCoSb, whose gaps reach 2.2 eV, it fell short of all 14 measured coefficients, typically by a third."}, "notes": ["BoltzTraP2 interpolated the bands from 90 k-points that symmetry leaves distinct, and misses further points near the edges by about 2 meV.", "Each mass is that of one parabolic band with as many electrons and the same conductivity or Seebeck coefficient.", "The values without an axis are for grains of all orientations side by side.", "While one sign of carrier conducts, the coefficient depends on how the relaxation time changes with energy, and not on its length. The second set of values has scattering in proportion to the density of states, which in doped crystals missed measurements by more, nearly always falling short, and sometimes had the wrong sign.", "Doping only moves the Fermi level in the static crystal's bands, which is crude at 10²¹ per cm³. Phonon drag and polarons are left out, and whether the crystal can be so doped or so heated isn't calculated.", "The remaining notes are on the crystal's structure and ground state.", "In a wide-gap oxide of Ti, V, Nb, Ta, Mo or W, the gap in r²SCAN is typically 0 to 15% below the measured edge of absorption, by our tests."], "caution": "Some of these results are doubtful; see the notes after them.", "structure": {"cell": {"a": 7.227, "b": 10.016, "c": 7.079}, "sites": [["Sc", "4a", 0.0466, 0, 0], ["Sc", "8c", 0.2302, 0.2649, 0.2396], ["Ta", "4a", 0.5034, 0, 0], ["O", "4b", 0, 0.1453, 0.25], ["O", "4b", 0, 0.417, 0.25], ["O", "4b", 0, 0.8743, 0.25], ["O", "8c", 0.1805, 0.367, 0.943], ["O", "8c", 0.2148, 0.3749, 0.5269]], "relaxed_in": "r²SCAN", "starting_structure": "a guess, made by putting other elements into another crystal's structure, and relaxing or resizing it with learned potentials"}, "values": {"net_doping_per_cm3": [1e+18, 1e+19, 1e+20, 1e+21], "seebeck_coefficient_microvolt_per_K": {"300 K": [-606, -410, -226, -99], "600 K": [-731, -533, -338, -162], "900 K": [-782, -584, -387, -195]}, "seebeck_coefficient_with_scattering_by_density_of_states_microvolt_per_K": {"300 K": [-515, -318, -134, -12], "600 K": [-631, -433, -239, -73], "900 K": [-701, -503, -306, -123]}, "seebeck_coefficient_by_axis_microvolt_per_K": {"a": {"300 K": [-587, -390, -208, -76], "600 K": [-698, -500, -305, -125], "900 K": [-747, -549, -351, -158]}, "b": {"300 K": [-609, -412, -225, -75], "600 K": [-712, -514, -318, -136], "900 K": [-762, -564, -367, -175]}, "c": {"300 K": [-614, -417, -235, -116], "600 K": [-749, -551, -356, -179], "900 K": [-798, -599, -402, -209]}}, "conductivity_over_relaxation_time_1e18_per_ohm_m_s": {"300 K": [0.013, 0.13, 1.3, 9.3], "600 K": [0.0088, 0.088, 0.86, 7.1], "900 K": [0.0062, 0.062, 0.61, 5.4]}, "conductivity_over_relaxation_time_by_axis_1e18_per_ohm_m_s": {"a": {"300 K": [0.0098, 0.097, 0.88, 5.4], "600 K": [0.0052, 0.052, 0.5, 3.6], "900 K": [0.0031, 0.031, 0.3, 2.5]}, "b": {"300 K": [0.0094, 0.093, 0.91, 6.2], "600 K": [0.0057, 0.057, 0.55, 4.2], "900 K": [0.0037, 0.037, 0.36, 3.0]}, "c": {"300 K": [0.021, 0.21, 2.0, 16], "600 K": [0.016, 0.16, 1.5, 13], "900 K": [0.012, 0.12, 1.2, 11]}}, "fermi_level_above_the_conduction_band_bottom_eV": {"300 K": [-0.11, -0.05, 0.01, 0.11], "600 K": [-0.31, -0.19, -0.07, 0.07], "900 K": [-0.53, -0.35, -0.17, 0.02]}, "conductivity_mass_in_electron_masses": {"300 K": [2.1, 2.1, 2.2, 3.0], "600 K": [3.2, 3.2, 3.3, 4.0], "900 K": [4.5, 4.5, 4.6, 5.2]}, "seebeck_mass_in_electron_masses": {"300 K": [2.4, 2.4, 2.6, 3.6], "600 K": [3.1, 3.2, 3.2, 3.4], "900 K": [3.1, 3.1, 3.1, 3.1]}, "highest_power_factor_over_relaxation_time_1e10_W_per_m_K2_s": {"300 K": 9.2, "600 K": 18, "900 K": 21}, "doping_at_that_power_factor_per_cm3": {"300 K": 7e+20, "600 K": 9e+20, "900 K": 1e+21}, "seebeck_coefficient_at_that_power_factor_microvolt_per_K": {"300 K": -112, "600 K": -167, "900 K": -195}, "gap_of_these_bands_eV": 5.07}, "ground_state": {"method": "r²SCAN", "program": "dft", "energy_above_hull_meV_per_atom": 95, "magnetic_order": "none"}, "notes_on_the_results": {"notes": ["The bands are r²SCAN's, corrected by a fit to HSE06's own levels at 38 k-points. Near the edges the fit misses a point that is left out of it by about 3 meV, on average.", "The bands have a gap of 5.07 eV, against a gap of 3.94 eV in r²SCAN with spin–orbit coupling.", "Within 0.3 eV of their bottom, the conduction bands have minima at Γ (one valley), at Γ (one valley, 0.05 eV higher), at the zone-boundary point k = (0, 1, 0) (one valley, in one spin–orbit branch, 0.12 eV higher) and at the zone-boundary point k = (0, 0, 0.5) (one valley, in one spin–orbit branch, 0.28 eV higher). Here k is in the reciprocal axes of the conventional cell. Valleys with a barrier of under 15 meV between them count as one. Where the coupling parts the spins, a valley that is named for a point may lie beside it.", "The highest power factor is sought among the dopings of 10¹⁷ to 10²¹ per cm³ that give the coefficient the carriers' own sign, and leave the Fermi level within 0.5 eV of the gap. At 900 K it is still rising at one of those limits.", "The remaining notes are on the crystal's structure and ground state.", "Learned potentials relaxed some other structures of this formula and put them higher, and DFT didn't calculate them, so one may still be lower."]}, "run_times": {"this_property": ["r²SCAN+SOC single point with band energies, 4 runs (22 atoms, 48 k-points): from 20 s (bands at 8 k-points) to 42 s (bands at 45 k-points) on 16 vCPUs (AMD EPYC), summing to 2.2 min.", "Gaussian-process model of a hybrid's correction to the bands, 3 runs: 1 to 2 s each on 4 vCPUs (Intel Xeon), summing to 4 s.", "HSE06+SOC single point with band energies, 5 runs (22 atoms, 3×3×3 k-mesh, bands at 6 k-points, light settings): 70 s to 1.8 min each on 32 vCPUs, summing to 7.4 min.", "BoltzTraP2, band interpolation and Boltzmann transport (22 atoms, 38 bands, 90 irreducible k-points): 13 s on 4 vCPUs (Intel Xeon).", "BoltzTraP2, band interpolation and search for valleys (22 atoms, 38 bands, 90 irreducible k-points): 2 s on 4 vCPUs (Intel Xeon).", "Together these used 4.6 vCPU-hours."]}}